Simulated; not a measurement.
{"formula": "PtAuAl2", "space_group": "P4mm", "property": "optical response and colour of a metal", "method": {"name": "r²SCAN", "program": "dft", "known_error": "In our tests on 21 metals, its reflectance near 633 nm missed the measured one by 4 percentage points in the median, but by 19 to 28 in copper, TiN and AuAl₂, and in an earlier test by 38 in VN."}, "notes": ["The spectrum is that of independent particles, without local fields or spin–orbit coupling. The free electrons' damping isn't calculated, but taken as 0.1 eV. The transitions between bands are smeared by 0.1 eV, and their lifetimes, which would smooth peaks and dips, are left out.", "A reflectance is a flat surface's at normal incidence, and the colour is that of its mirror reflection in daylight. They and ε are means over polarisations. The film is free-standing and has that mean ε, and the sunlight is AM1.5G. The sphere is far smaller than the wavelength, and a value for a range is a mean over photon energy. The dip is the lowest clear local minimum from 390 to 750 nm, and its place is only rough.", "r²SCAN puts the filled d bands of Au too high, so any transitions from them begin too low, in a true metal by some tenths of an eV.", "The lowest plasmon is taken as the first energy at which ε₁ rises through zero with an ε₂ under 2, or under 5 if that zero is sharp. The strongest peak of energy loss can lie far higher. Over 8 eV ε₁ often grazes zero, so the plasmon can be many eV wide, and another zero could have counted. Its energy hasn't been tested against measurement."], "values": {"unscreened_plasma_energy_of_free_electrons_eV": 6.01, "least_unscreened_plasma_energy_over_polarisations_eV": 5.72, "polarisation_of_plasmon_and_onset": "none, as they are those of the mean ε", "lowest_plasmon_eV": 18.96, "interband_onset_eV": 0.39, "reflectance_percent": {"450 nm": 46, "550 nm": 48, "633 nm": 58, "650 nm": 57}, "permittivity_at_633_nm": {"ε1": -1.4, "ε2": 25}, "dip_in_reflectance": {"wavelength_nm": 460, "reflectance_percent": 45}, "interband_ε2": {"0.5 eV": 4.1, "0.75 eV": 9.4, "1 eV": 13, "1.25 eV": 14, "1.5 eV": 15, "2 eV": 22, "3 eV": 22, "5 eV": 8.6}, "plasmonic_quality_−ε1/ε2_at_633_nm": 0.06, "colour_CIELAB": {"L*": 76, "a*": 5, "b*": 2, "C*": 6}, "sunlight_absorbed_by_an_opaque_piece_percent": 44, "daylight_through_a_10_nm_film_percent": 25, "width_of_hyperbolic_range_eV": 0.0, "absorption_of_a_small_sphere_in_water_um2_per_um3": {"400 to 700 nm": 12, "700 to 1350 nm": 7.0}, "mean_interband_ε2_from_800_to_2500_nm": 12}, "structure": {"cell": {"a": 3.454, "c": 5.283}, "sites": [["Pt", "1a", 0, 0, 0], ["Au", "1b", 0.5, 0.5, 0.3413], ["Al", "1a", 0, 0, 0.5229], ["Al", "1b", 0.5, 0.5, 0.8362]], "relaxed_in": "r²SCAN", "starting_structure": "a calculated one from the Alexandria database"}, "ground_state": {"method": "r²SCAN", "program": "dft", "energy_above_hull_meV_per_atom": 87, "magnetic_order": "none"}, "notes_on_the_results": {"notes": ["The free electrons' plasma energy is 6.01 eV (6.2 across c and 5.7 along c). The mean ε₁ first rises through zero at 1.27 eV, but with an ε₂ of 16 that is too damped to count as a plasmon. The lowest zero that is sharp, or has little loss, is the plasmon at 18.96 eV.", "Up to 8 eV, the mean ε₂ of the transitions between bands has local peaks of 28 at 1.9 eV and 22 at 3.0 eV. It first reaches 1 at 0.39 eV. A clear window, in which it stays under 1 just above the plasmon, is looked for only where the plasmon lies under 5 eV.", "At 633 nm, by axis, ε is −3.5 + 28i across c and 2.8 + 19i along c. Depending on the polarisation, it reflects 61% across c and 51% along c, a contrast of 10 points.", "Between 0.5 and 5 eV, a small sphere of it in water absorbs with its most prominent peak at 1.36 eV, where its cross-section for each volume is 9.0 μm² per μm³ and ε is −0.92 + 9.8i for the polarisation that absorbs most. By 5 eV that cross-section has risen further, to 62. The sphere's plasmon needs ε₁ near −3.5 and a small ε₂.", "From 2.98 eV to 3.73 eV, ε₁ is negative for one polarisation and positive for another, and that is the widest of several such stretches. But to count as hyperbolic it has to be larger in size than ε₂ in both, and no such range is 0.05 eV wide. Within that stretch it comes nearest at 3.18 eV, where ε is −5.1 + 19i across c and 5.4 + 19i along c."]}, "run_times": {"this_property": ["r²SCAN single point with independent-particle optics (4 atoms, 968 k-points, 484-point k-mesh for the optics, 47 bands, k·p interpolation between the k-points): 49 s on 4 vCPUs (Intel Xeon)."]}}